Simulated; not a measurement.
{"formula": "Sr2Ca6RhAg", "space_group": "Fm-3m", "property": "Bader charges", "method": {"name": "r²SCAN, with Bader's analysis of the density", "program": "our DFT code", "known_error": "In our tests on over 100 crystals, our DFT code's and VASP's mean charges of an element differed by 0.01 e in the median, and by about 0.3 e at most, in perchlorates, where our DFT code's match a calculation with all the electrons."}, "notes": ["A Bader charge is not an oxidation state: in a salt it's usually smaller, and in an alloy it also counts how the atoms share the space.", "Our own script averages the atoms' charges, and gives any maximum of the density on a bond between two like atoms of a non-metal or metalloid to those atoms."], "caution": "Some of these results are doubtful; see the notes after them.", "structure": {"cell": {"a": 11.595}, "sites": [["Sr", "8c", 0.25, 0.25, 0.25], ["Ca", "24e", 0.2396, 0, 0], ["Rh", "4a", 0, 0, 0], ["Ag", "4b", 0.5, 0.5, 0.5]], "relaxed_in": "r²SCAN", "starting_structure": "a calculated one from the Alexandria database"}, "values": {"mean_charges_e": null}, "ground_state": {"method": "r²SCAN", "program": "our DFT code", "energy_above_hull_meV_per_atom": 24, "magnetic_order": "ferromagnetic", "kind_of_order_is_decided_in_this_method": false}, "notes_on_the_results": {"notes": ["A run for this analysis departs from the ground state's: a moment differs by 0.28 μB. So one of the two isn't converged, or they are in different states. For that reason its figures, which follow, don't count as the crystal's values.", "Bader charges, in e, as each element's mean: Sr +0.67, Ca +1.00, Rh −4.34 and Ag −3.01.", "The atoms' regions have mean volumes, in Å³, of: Sr 40.7, Ca 24.7, Rh 85.7 and Ag 74.5.", "The remaining notes are on the crystal's structure and ground state.", "The magnetic order is undecided, since no order with opposed spins was tried. DFT often gives a metal weak moments that the real one lacks, so this one's may not be real."]}, "run_times": {"this_property": ["Our DFT code, r²SCAN single point with Bader charges, 2 runs (10 atoms, 6×6×6 k-mesh, spin-polarised): 2.1 to 2.4 min each on 4 vCPUs (Intel Xeon)."]}}